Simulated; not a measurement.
{"material": "amorphous HfMgO₃ on Ge₇Sn", "family": "amorphous insulators on silicon, germanium and other cubic channels", "design": {"channel": "Ge7Sn", "host": "Mg", "guest": "Hf", "share": 0.5, "nitrogen": 0}, "what": "one periodic stack of amorphous HfMgO₃ and Ge₇Sn(001), with two interfaces", "formula": "Hf28Mg28Sn12Ge76O100", "method": "A stack is periodic, with two abrupt interfaces on Ge₇Sn(001), and has no native oxide, interlayer, hydrogen or fixed charge. The insulator has just enough extra anions to take the electrons of the faces' cut bonds. The channel is an unstrained, ordered cell of eight atoms, and not a random alloy. The insulator was melted and quenched between the faces by the learned potential PET-MAD, with every mass set to 25 u, under restraints that keep the channel whole, its back bonds free of anions, the anions apart and the film unpolarised. Then r²SCAN relaxed it for up to about eight steps at one k-point, with the channel's inner planes held, and lined up the two sides by the potentials at their atoms. The insulator's edges are medians over 6 cells of the glass alone, which PET-MAD quenched and r²SCAN relaxed. They are from PBE0 with 1/ε∞ of exact exchange, in one snapshot of PET-MAD's zero-point and 300 K vibrations. The channel's edges are HSE06's at r²SCAN's lattice, with the valence edge raised as spin–orbit coupling raises r²SCAN's. The code is our DFT code, but for the channel's lattice and spin–orbit shift and the glass's ε∞, which are VASP's.", "check_against_measurements": {"summary": "This method failed its check, against internal photoemission from one group on 12 channels and photoemission from seven groups on silicon. Between channels, a change in the insulator's conduction edge over the channel's valence edge was 0.68 eV off (root mean square), where 0.5 was allowed and predicting no change gives 0.70. A change of insulator was 0.69 eV off for electrons, against 0.64, and 0.87 for holes, against 0.92. Without silica, both were about twice as far off as predicting no change. Against internal photoemission, the conduction edges of insulators other than silica lay 0.5 eV too low on silicon, on average, and 0.5 eV too high on germanium. Barriers for holes were 0.7 eV too high on average, and Al₂O₃'s and HfO₂'s on silicon 0.9 to 2.3 eV too high. Nine of the alloy channels weren't compared, SiGe among them. The channel's gap, which the barrier for electrons subtracts, is unchecked, as are the density, the permittivity and the bonds.", "properties": {}}, "caveats": ["The potential feels no long-range field, and it sets where the ions near the interface end up, and so the interface's dipole. Melting eight pairs again in r²SCAN moved their mean barriers by up to 0.7 eV, and the standard errors leave that out.", "A stack has a gap if r²SCAN gives it over 0.3 eV at its one k-point. The others are averaged in, and the mean is unsound if they are the majority.", "By our own rule, a cell is partly crystallised if its cations' strongest Bragg peak is over half a perfect crystal's. Glassy ones have 0.15 to 0.4 of it, and some lie between.", "The hybrid's gaps of these glasses can miss those of real films by about 2 eV either way. Silica's is 9.9 eV against a measured 8.9 (Afanas'ev and Stesmans, 2000)."], "caution": "Some of these results are doubtful; see the notes after them.", "this_stack": {"electron_barrier_ev": 3.122, "hole_barrier_ev": 3.024, "r2scan_gap_at_one_k_point_ev": 0.482}, "mean_of_all_stacks": {"electron_barrier_ev": 3.295, "hole_barrier_ev": 2.852, "percent_with_a_gap": 80.0}, "partly_crystallised": false, "strongest_bragg_peak_of_the_cations": 0.215, "mean_atom_of_the_channel_faces": {"bonds_to_insulator_anions": 2.0, "bonds_to_insulator_cations": 0.125, "bonds_along_the_face": 0.0, "share_with_under_four_bonds": 0.0}, "largest_force_left_ev_angstrom": 0.89, "quench_ps": 14.1, "structure_from_learned_potential": {"lattice_angstrom": [[11.592, 0.0, 0.0], [0.0, 11.592, 0.0], [0.0, 0.0, 31.886]], "sites_fractional": [["Ge", 0.0011, 0.9808, 0.4606], ["Ge", 0.2842, 0.2767, 0.459], ["Ge", 0.0299, 0.4765, 0.4567], ["Ge", 0.2822, 0.7361, 0.4687], ["Ge", 0.5504, 0.0267, 0.4664], ["Ge", 0.7326, 0.2607, 0.4589], ["Ge", 0.4864, 0.4784, 0.4486], ["Ge", 0.7932, 0.7672, 0.4618], ["Ge", 0.1498, 0.3713, 0.4071], ["Sn", 0.3834, 0.1104, 0.4169], ["Ge", 0.1357, 0.8567, 0.417], ["Sn", 0.3796, 0.6322, 0.4051], ["Ge", 0.6231, 0.3694, 0.406], ["Sn", 0.8825, 0.133, 0.4155], ["Ge", 0.6454, 0.8823, 0.4172], ["Sn", 0.885, 0.6098, 0.4118], ["Ge", 0.0097, 0.2568, 0.3651], ["Ge", 0.2449, 0.99, 0.368], ["Ge", 0.0065, 0.7521, 0.3657], ["Ge", 0.2495, 0.5013, 0.3606], ["Ge", 0.4981, 0.2447, 0.3641], ["Ge", 0.7546, 0.0032, 0.3658], ["Ge", 0.518, 0.7671, 0.3657], ["Ge", 0.7453, 0.4956, 0.3636], ["Ge", 0.125, 0.125, 0.3196], ["Ge", 0.375, 0.375, 0.3196], ["Ge", 0.125, 0.625, 0.3196], ["Ge", 0.375, 0.875, 0.3196], ["Ge", 0.625, 0.125, 0.3196], ["Ge", 0.875, 0.375, 0.3196], ["Ge", 0.625, 0.625, 0.3196], ["Ge", 0.875, 0.875, 0.3196], ["Ge", 0.0041, 0.9959, 0.2757], ["Ge", 0.2459, 0.2541, 0.2757], ["Ge", 0.0041, 0.4959, 0.2757], ["Ge", 0.2459, 0.7541, 0.2757], ["Ge", 0.5041, 0.9959, 0.2757], ["Ge", 0.7459, 0.2541, 0.2757], ["Ge", 0.5041, 0.4959, 0.2757], ["Ge", 0.7459, 0.7541, 0.2757], ["Ge", 0.125, 0.375, 0.2287], ["Sn", 0.375, 0.125, 0.2287], ["Ge", 0.125, 0.875, 0.2287], ["Sn", 0.375, 0.625, 0.2287], ["Ge", 0.625, 0.375, 0.2287], ["Sn", 0.875, 0.125, 0.2287], ["Ge", 0.625, 0.875, 0.2287], ["Sn", 0.875, 0.625, 0.2287], ["Ge", 0.0041, 0.2541, 0.1818], ["Ge", 0.2459, 0.9959, 0.1818], ["Ge", 0.0041, 0.7541, 0.1818], ["Ge", 0.2459, 0.4959, 0.1818], ["Ge", 0.5041, 0.2541, 0.1818], ["Ge", 0.7459, 0.9959, 0.1818], ["Ge", 0.5041, 0.7541, 0.1818], ["Ge", 0.7459, 0.4959, 0.1818], ["Ge", 0.125, 0.125, 0.1378], ["Ge", 0.375, 0.375, 0.1378], ["Ge", 0.125, 0.625, 0.1378], ["Ge", 0.375, 0.875, 0.1378], ["Ge", 0.625, 0.125, 0.1378], ["Ge", 0.875, 0.375, 0.1378], ["Ge", 0.625, 0.625, 0.1378], ["Ge", 0.875, 0.875, 0.1378], ["Ge", 0.0057, 0.9937, 0.0936], ["Ge", 0.2485, 0.2489, 0.0944], ["Ge", 0.0041, 0.5024, 0.0923], ["Ge", 0.2573, 0.742, 0.0942], ["Ge", 0.4973, 0.0042, 0.0934], ["Ge", 0.7654, 0.2332, 0.0927], ["Ge", 0.51, 0.4943, 0.0935], ["Ge", 0.7417, 0.7598, 0.089], ["Ge", 0.1399, 0.3794, 0.0498], ["Sn", 0.3667, 0.1223, 0.042], ["Ge", 0.1335, 0.8673, 0.0539], ["Sn", 0.39, 0.6234, 0.042], ["Ge", 0.6419, 0.3667, 0.0543], ["Sn", 0.8852, 0.0966, 0.034], ["Ge", 0.6135, 0.8982, 0.042], ["Sn", 0.8739, 0.6279, 0.0416], ["Ge", 0.006, 0.2731, 0.0042], ["Ge", 0.245, 0.968, 0.9992], ["Ge", 0.005, 0.7778, 0.0033], ["Ge", 0.2966, 0.4548, 0.9979], ["Ge", 0.5114, 0.2662, 0.0072], ["Ge", 0.6933, 0.054, 0.9872], ["Ge", 0.473, 0.794, 0.9963], ["Ge", 0.7695, 0.4597, 0.0016], ["O", 0.9089, 0.7107, 0.8432], ["Mg", 0.8833, 0.4054, 0.5407], ["O", 0.5296, 0.4631, 0.6534], ["O", 0.4092, 0.7902, 0.6651], ["Mg", 0.251, 0.8027, 0.9172], ["Hf", 0.5346, 0.124, 0.6556], ["O", 0.7499, 0.3451, 0.5041], ["O", 0.1624, 0.814, 0.8023], ["O", 0.8892, 0.3651, 0.9843], ["Mg", 0.3114, 0.6898, 0.6199], ["O", 0.3234, 0.1965, 0.9118], ["Mg", 0.1589, 0.2076, 0.8151], ["O", 0.5437, 0.9716, 0.5184], ["O", 0.6055, 0.2357, 0.7054], ["O", 0.5988, 0.9282, 0.7667], ["Hf", 0.8232, 0.196, 0.6036], ["O", 0.8549, 0.3035, 0.7381], ["Hf", 0.1879, 0.3145, 0.9121], ["Hf", 0.6754, 0.5159, 0.6203], ["Mg", 0.9644, 0.4057, 0.8364], ["O", 0.5115, 0.9929, 0.6138], ["Hf", 0.8171, 0.1885, 0.788], ["O", 0.2076, 0.3548, 0.7839], ["O", 0.7009, 0.4727, 0.9536], ["Mg", 0.0547, 0.2207, 0.5181], ["O", 0.9215, 0.9554, 0.8882], ["Hf", 0.3441, 0.5679, 0.8628], ["O", 0.6131, 0.6686, 0.6584], ["O", 0.3358, 0.8525, 0.9773], ["O", 0.7004, 0.872, 0.5952], ["Hf", 0.741, 0.9388, 0.8814], ["Hf", 0.9114, 0.4295, 0.7002], ["O", 0.313, 0.0956, 0.8341], ["O", 0.4429, 0.759, 0.579], ["O", 0.8244, 0.4536, 0.867], ["O", 0.597, 0.8734, 0.8554], ["Hf", 0.5543, 0.7219, 0.8906], ["Hf", 0.3924, 0.4121, 0.6215], ["O", 0.9036, 0.2849, 0.6553], ["O", 0.2174, 0.6504, 0.8899], ["O", 0.6547, 0.5851, 0.8795], ["O", 0.3143, 0.3864, 0.8673], ["O", 0.9439, 0.7797, 0.5693], ["O", 0.6988, 0.2916, 0.8078], ["Hf", 0.192, 0.9771, 0.7749], ["Mg", 0.0311, 0.9126, 0.9358], ["O", 0.4459, 0.0596, 0.705], ["O", 0.7228, 0.109, 0.6493], ["O", 0.8463, 0.2247, 0.9032], ["Hf", 0.031, 0.8525, 0.8384], ["O", 0.8204, 0.6336, 0.6227], ["Mg", 0.9483, 0.9434, 0.5516], ["O", 0.6321, 0.1542, 0.4784], ["O", 0.6328, 0.6323, 0.5745], ["O", 0.2163, 0.4633, 0.951], ["O", 0.7137, 0.7206, 0.7457], ["O", 0.0901, 0.4266, 0.7184], ["O", 0.1724, 0.0017, 0.953], ["Mg", 0.6023, 0.4037, 0.705], ["Hf", 0.0314, 0.7788, 0.7173], ["O", 0.5255, 0.4324, 0.5734], ["Mg", 0.6381, 0.3218, 0.5497], ["O", 0.0946, 0.5902, 0.4895], ["Mg", 0.4737, 0.1938, 0.7431], ["Mg", 0.1013, 0.5856, 0.9276], ["O", 0.1635, 0.6713, 0.5858], ["Hf", 0.4847, 0.5941, 0.546], ["O", 0.7986, 0.0666, 0.8362], ["O", 0.4461, 0.7226, 0.7448], ["O", 0.0908, 0.7477, 0.9574], ["O", 0.9628, 0.2392, 0.8182], ["O", 0.909, 0.6073, 0.7193], ["O", 0.0584, 0.4055, 0.8869], ["O", 0.5429, 0.779, 0.9489], ["Mg", 0.7676, 0.7338, 0.5701], ["O", 0.5475, 0.558, 0.4901], ["O", 0.8887, 0.0378, 0.5966], ["Mg", 0.456, 0.6168, 0.6923], ["Hf", 0.4769, 0.8888, 0.7263], ["Hf", 0.9487, 0.1274, 0.8699], ["O", 0.3123, 0.6332, 0.5109], ["Mg", 0.7701, 0.673, 0.6861], ["O", 0.4488, 0.2661, 0.7986], ["O", 0.537, 0.0983, 0.865], ["O", 0.6264, 0.8975, 0.6859], ["O", 0.0538, 0.0127, 0.815], ["Hf", 0.553, 0.8149, 0.6304], ["O", 0.3617, 0.3173, 0.7228], ["O", 0.9331, 0.9067, 0.9866], ["O", 0.4512, 0.5833, 0.912], ["O", 0.6081, 0.1881, 0.9714], ["O", 0.6823, 0.171, 0.5696], ["O", 0.7977, 0.0683, 0.7417], ["O", 0.5023, 0.5, 0.7392], ["Hf", 0.6594, 0.4337, 0.8398], ["Mg", 0.9021, 0.3883, 0.9209], ["O", 0.9706, 0.2662, 0.5716], ["O", 0.3613, 0.9219, 0.7781], ["O", 0.4339, 0.3786, 0.9772], ["O", 0.4339, 0.7164, 0.8433], ["Mg", 0.4161, 0.8845, 0.5402], ["O", 0.3602, 0.9145, 0.8883], ["O", 0.988, 0.3681, 0.4924], ["O", 0.02, 0.4911, 0.6461], ["Hf", 0.9917, 0.6511, 0.611], ["O", 0.9137, 0.8152, 0.7683], ["Hf", 0.4247, 0.2332, 0.862], ["O", 0.7628, 0.3879, 0.5891], ["Mg", 0.9643, 0.6785, 0.5184], ["O", 0.748, 0.4731, 0.6806], ["Hf", 0.1962, 0.2838, 0.7221], ["O", 0.9112, 0.8646, 0.4839], ["O", 0.287, 0.5613, 0.7988], ["O", 0.1744, 0.1423, 0.756], ["O", 0.0226, 0.0496, 0.5104], ["O", 0.3479, 0.5461, 0.5807], ["O", 0.7476, 0.7788, 0.9042], ["O", 0.8575, 0.8439, 0.6862], ["O", 0.5703, 0.33, 0.8873], ["O", 0.4984, 0.4914, 0.8226], ["O", 0.4416, 0.2466, 0.6296], ["O", 0.7175, 0.5518, 0.7967], ["Hf", 0.0652, 0.338, 0.6205], ["Mg", 0.6673, 0.1947, 0.907], ["Mg", 0.6299, 0.0142, 0.5688], ["Mg", 0.1539, 0.5662, 0.6846], ["O", 0.1173, 0.1723, 0.8767], ["O", 0.1505, 0.6614, 0.7373], ["Mg", 0.1326, 0.5159, 0.7734], ["O", 0.1292, 0.8845, 0.8858], ["O", 0.1942, 0.3978, 0.5852], ["O", 0.3126, 0.5474, 0.661], ["Mg", 0.2967, 0.7226, 0.7783], ["Hf", 0.8255, 0.6248, 0.8905], ["Mg", 0.7974, 0.9468, 0.6399], ["Hf", 0.187, 0.5427, 0.5478], ["Mg", 0.5718, 0.6292, 0.7745], ["O", 0.9336, 0.5675, 0.9313], ["O", 0.1303, 0.9141, 0.723], ["Mg", 0.2397, 0.0465, 0.8948], ["O", 0.2106, 0.2468, 0.504], ["O", 0.1641, 0.2589, 0.6601], ["O", 0.0742, 0.7161, 0.6607], ["Mg", 0.775, 0.194, 0.6986], ["O", 0.3327, 0.8629, 0.4901], ["O", 0.3877, 0.3844, 0.4758], ["O", 0.7045, 0.0301, 0.9313], ["Hf", 0.3863, 0.4195, 0.7791], ["Hf", 0.753, 0.8928, 0.7377], ["O", 0.0852, 0.2531, 0.9583], ["Hf", 0.4447, 0.9603, 0.84], ["O", 0.9761, 0.5202, 0.7941], ["Mg", 0.5445, 0.4549, 0.9317], ["Hf", 0.8583, 0.6417, 0.7815], ["O", 0.9931, 0.5385, 0.5595], ["O", 0.7932, 0.6909, 0.5098]]}, "structure_after_r2scan": {"lattice_angstrom": [[11.592, 0.0, 0.0], [0.0, 11.592, 0.0], [0.0, 0.0, 31.886]], "sites_fractional": [["Ge", 0.9893, 0.9818, 0.4593], ["Ge", 0.2706, 0.2782, 0.4589], ["Ge", 0.0141, 0.4827, 0.4554], ["Ge", 0.2674, 0.7512, 0.4696], ["Ge", 0.5401, 0.0192, 0.4637], ["Ge", 0.7219, 0.2522, 0.4583], ["Ge", 0.4786, 0.4748, 0.4507], ["Ge", 0.7778, 0.7697, 0.4589], ["Ge", 0.1452, 0.3814, 0.4079], ["Sn", 0.3739, 0.1132, 0.4178], ["Ge", 0.1262, 0.8583, 0.4177], ["Sn", 0.3781, 0.6381, 0.4102], ["Ge", 0.6158, 0.3673, 0.4071], ["Sn", 0.8792, 0.1368, 0.4145], ["Ge", 0.6381, 0.8845, 0.4142], ["Sn", 0.8731, 0.6128, 0.4107], ["Ge", 0.0113, 0.2599, 0.3647], ["Ge", 0.2422, 0.9876, 0.3676], ["Ge", 0.0032, 0.7505, 0.3651], ["Ge", 0.2527, 0.5073, 0.3615], ["Ge", 0.4942, 0.2427, 0.3639], ["Ge", 0.7537, 0.0041, 0.3646], ["Ge", 0.5145, 0.7624, 0.3647], ["Ge", 0.7393, 0.4913, 0.3629], ["Ge", 0.125, 0.125, 0.3196], ["Ge", 0.375, 0.375, 0.3196], ["Ge", 0.125, 0.625, 0.3196], ["Ge", 0.375, 0.875, 0.3196], ["Ge", 0.625, 0.125, 0.3196], ["Ge", 0.875, 0.375, 0.3196], ["Ge", 0.625, 0.625, 0.3196], ["Ge", 0.875, 0.875, 0.3196], ["Ge", 0.0041, 0.9959, 0.2757], ["Ge", 0.2459, 0.2541, 0.2757], ["Ge", 0.0041, 0.4959, 0.2757], ["Ge", 0.2459, 0.7541, 0.2757], ["Ge", 0.5041, 0.9959, 0.2757], ["Ge", 0.7459, 0.2541, 0.2757], ["Ge", 0.5041, 0.4959, 0.2757], ["Ge", 0.7459, 0.7541, 0.2757], ["Ge", 0.125, 0.375, 0.2287], ["Sn", 0.375, 0.125, 0.2287], ["Ge", 0.125, 0.875, 0.2287], ["Sn", 0.375, 0.625, 0.2287], ["Ge", 0.625, 0.375, 0.2287], ["Sn", 0.875, 0.125, 0.2287], ["Ge", 0.625, 0.875, 0.2287], ["Sn", 0.875, 0.625, 0.2287], ["Ge", 0.0041, 0.2541, 0.1818], ["Ge", 0.2459, 0.9959, 0.1818], ["Ge", 0.0041, 0.7541, 0.1818], ["Ge", 0.2459, 0.4959, 0.1818], ["Ge", 0.5041, 0.2541, 0.1818], ["Ge", 0.7459, 0.9959, 0.1818], ["Ge", 0.5041, 0.7541, 0.1818], ["Ge", 0.7459, 0.4959, 0.1818], ["Ge", 0.125, 0.125, 0.1378], ["Ge", 0.375, 0.375, 0.1378], ["Ge", 0.125, 0.625, 0.1378], ["Ge", 0.375, 0.875, 0.1378], ["Ge", 0.625, 0.125, 0.1378], ["Ge", 0.875, 0.375, 0.1378], ["Ge", 0.625, 0.625, 0.1378], ["Ge", 0.875, 0.875, 0.1378], ["Ge", 0.0026, 0.9944, 0.0929], ["Ge", 0.2456, 0.251, 0.095], ["Ge", 0.0019, 0.5048, 0.0918], ["Ge", 0.2535, 0.7455, 0.0938], ["Ge", 0.4945, 0.0058, 0.0931], ["Ge", 0.7608, 0.2364, 0.0938], ["Ge", 0.5061, 0.4993, 0.0942], ["Ge", 0.7421, 0.7587, 0.0885], ["Ge", 0.1369, 0.38, 0.0504], ["Sn", 0.3584, 0.1225, 0.0418], ["Ge", 0.1273, 0.8668, 0.0522], ["Sn", 0.383, 0.6236, 0.041], ["Ge", 0.6357, 0.369, 0.0567], ["Sn", 0.8788, 0.1066, 0.0356], ["Ge", 0.6076, 0.8947, 0.0424], ["Sn", 0.8703, 0.6262, 0.0382], ["Ge", 0.0091, 0.2718, 0.0047], ["Ge", 0.2391, 0.9677, 0.9973], ["Ge", 0.0039, 0.7754, 0.0003], ["Ge", 0.2866, 0.4571, 0.9964], ["Ge", 0.5029, 0.2714, 0.0106], ["Ge", 0.6881, 0.0507, 0.9897], ["Ge", 0.4683, 0.7932, 0.996], ["Ge", 0.766, 0.4477, 0.0023], ["O", 0.8922, 0.711, 0.8419], ["Mg", 0.8585, 0.4112, 0.5384], ["O", 0.4949, 0.4711, 0.6556], ["O", 0.3811, 0.8022, 0.6614], ["Mg", 0.2303, 0.8012, 0.9119], ["Hf", 0.5025, 0.1288, 0.648], ["O", 0.7292, 0.3376, 0.504], ["O", 0.1344, 0.8202, 0.8007], ["O", 0.8964, 0.3694, 0.9855], ["Mg", 0.2783, 0.701, 0.6197], ["O", 0.3137, 0.2002, 0.9033], ["Mg", 0.1804, 0.2167, 0.8138], ["O", 0.5268, 0.9639, 0.5153], ["O", 0.5672, 0.2396, 0.7011], ["O", 0.5541, 0.93, 0.7648], ["Hf", 0.7874, 0.2073, 0.6016], ["O", 0.8137, 0.3091, 0.7363], ["Hf", 0.1727, 0.3136, 0.9096], ["Hf", 0.6409, 0.5244, 0.6196], ["Mg", 0.9483, 0.4086, 0.8365], ["O", 0.4768, 0.9952, 0.6055], ["Hf", 0.7782, 0.1949, 0.7876], ["O", 0.1759, 0.3662, 0.7813], ["O", 0.6974, 0.4275, 0.9538], ["Mg", 0.0339, 0.2263, 0.5167], ["O", 0.8978, 0.9596, 0.8868], ["Hf", 0.3281, 0.5666, 0.8603], ["O", 0.5809, 0.6731, 0.6594], ["O", 0.3357, 0.8576, 0.9774], ["O", 0.6724, 0.8794, 0.5942], ["Hf", 0.7163, 0.9511, 0.8806], ["Hf", 0.8769, 0.4334, 0.6988], ["O", 0.2729, 0.0739, 0.8279], ["O", 0.4041, 0.7672, 0.5778], ["O", 0.8066, 0.4545, 0.8666], ["O", 0.574, 0.8825, 0.8543], ["Hf", 0.5393, 0.7275, 0.8886], ["Hf", 0.3612, 0.4212, 0.622], ["O", 0.8688, 0.2899, 0.6531], ["O", 0.1977, 0.6499, 0.8843], ["O", 0.6338, 0.5771, 0.8891], ["O", 0.2816, 0.3903, 0.8638], ["O", 0.9142, 0.7887, 0.5684], ["O", 0.6588, 0.3007, 0.8061], ["Hf", 0.1623, 0.9862, 0.7758], ["Mg", 0.0173, 0.9195, 0.9335], ["O", 0.4111, 0.063, 0.6963], ["O", 0.6925, 0.112, 0.6474], ["O", 0.8429, 0.2262, 0.9049], ["Hf", 0.0034, 0.856, 0.837], ["O", 0.7874, 0.6421, 0.6209], ["Mg", 0.9223, 0.951, 0.5493], ["O", 0.6369, 0.1335, 0.4774], ["O", 0.5931, 0.6578, 0.5781], ["O", 0.2073, 0.4627, 0.9496], ["O", 0.6821, 0.7272, 0.7455], ["O", 0.0538, 0.4334, 0.7171], ["O", 0.1706, 0.9961, 0.9497], ["Mg", 0.573, 0.4079, 0.7053], ["Hf", 0.9961, 0.7918, 0.7161], ["O", 0.5023, 0.4495, 0.5767], ["Mg", 0.6076, 0.3379, 0.548], ["O", 0.0703, 0.5983, 0.4892], ["Mg", 0.4295, 0.1948, 0.736], ["Mg", 0.0839, 0.58, 0.9229], ["O", 0.1322, 0.6782, 0.5854], ["Hf", 0.451, 0.6056, 0.5458], ["O", 0.7682, 0.0741, 0.836], ["O", 0.4103, 0.7264, 0.74], ["O", 0.0877, 0.7445, 0.9544], ["O", 0.9203, 0.2482, 0.8169], ["O", 0.8725, 0.6089, 0.7185], ["O", 0.0395, 0.4147, 0.8897], ["O", 0.5386, 0.777, 0.9489], ["Mg", 0.7392, 0.7421, 0.5679], ["O", 0.5324, 0.5492, 0.4951], ["O", 0.848, 0.0478, 0.5906], ["Mg", 0.4297, 0.615, 0.6919], ["Hf", 0.4363, 0.8916, 0.7185], ["Hf", 0.9324, 0.1303, 0.8645], ["O", 0.2884, 0.6368, 0.5096], ["Mg", 0.7386, 0.6782, 0.6855], ["O", 0.392, 0.2545, 0.7941], ["O", 0.501, 0.1045, 0.8525], ["O", 0.5955, 0.901, 0.6835], ["O", 0.015, 0.0161, 0.8135], ["Hf", 0.5273, 0.8105, 0.6247], ["O", 0.326, 0.3309, 0.7185], ["O", 0.9259, 0.8992, 0.9842], ["O", 0.4269, 0.5921, 0.9115], ["O", 0.6053, 0.1883, 0.9786], ["O", 0.6348, 0.1869, 0.573], ["O", 0.7573, 0.0727, 0.7419], ["O", 0.4811, 0.5055, 0.743], ["Hf", 0.6406, 0.4405, 0.8408], ["Mg", 0.8835, 0.3938, 0.9215], ["O", 0.9396, 0.2709, 0.5695], ["O", 0.3269, 0.9229, 0.7696], ["O", 0.4279, 0.3838, 0.9789], ["O", 0.4482, 0.6865, 0.8348], ["Mg", 0.3901, 0.9106, 0.5456], ["O", 0.3485, 0.8962, 0.879], ["O", 0.9692, 0.375, 0.4912], ["O", 0.9848, 0.4968, 0.6444], ["Hf", 0.9591, 0.6575, 0.6097], ["O", 0.885, 0.8173, 0.7682], ["Hf", 0.4254, 0.2567, 0.8592], ["O", 0.7341, 0.4002, 0.5869], ["Mg", 0.9399, 0.689, 0.5169], ["O", 0.7147, 0.4783, 0.6783], ["Hf", 0.1609, 0.292, 0.7203], ["O", 0.8968, 0.8649, 0.4816], ["O", 0.267, 0.5677, 0.7959], ["O", 0.1528, 0.1505, 0.7546], ["O", 0.005, 0.0525, 0.5092], ["O", 0.3168, 0.5504, 0.58], ["O", 0.724, 0.7822, 0.8975], ["O", 0.8267, 0.8518, 0.6857], ["O", 0.5641, 0.3309, 0.8914], ["O", 0.4669, 0.4478, 0.8285], ["O", 0.4068, 0.2545, 0.6259], ["O", 0.6844, 0.577, 0.8047], ["Hf", 0.0309, 0.3443, 0.6187], ["Mg", 0.676, 0.2252, 0.9208], ["Mg", 0.6095, 0.0221, 0.5648], ["Mg", 0.1175, 0.5743, 0.6831], ["O", 0.099, 0.1831, 0.8717], ["O", 0.1153, 0.6685, 0.736], ["Mg", 0.1014, 0.5234, 0.7719], ["O", 0.109, 0.8912, 0.8829], ["O", 0.1593, 0.4047, 0.5838], ["O", 0.2788, 0.5563, 0.6606], ["Mg", 0.2564, 0.7263, 0.7704], ["Hf", 0.806, 0.6276, 0.8882], ["Mg", 0.769, 0.9541, 0.6378], ["Hf", 0.1572, 0.5508, 0.5471], ["Mg", 0.5363, 0.655, 0.7771], ["O", 0.911, 0.5788, 0.9308], ["O", 0.0952, 0.9241, 0.7225], ["Mg", 0.2301, 0.043, 0.8892], ["O", 0.1923, 0.249, 0.5031], ["O", 0.1271, 0.2654, 0.659], ["O", 0.0384, 0.723, 0.6599], ["Mg", 0.7359, 0.1955, 0.6977], ["O", 0.297, 0.8757, 0.4972], ["O", 0.3857, 0.3726, 0.4767], ["O", 0.6872, 0.0383, 0.933], ["Hf", 0.3569, 0.4212, 0.7769], ["Hf", 0.7093, 0.8997, 0.7351], ["O", 0.0899, 0.2455, 0.9598], ["Hf", 0.4243, 0.9637, 0.8298], ["O", 0.9446, 0.5236, 0.7932], ["Mg", 0.539, 0.4708, 0.9316], ["Hf", 0.8296, 0.6489, 0.7808], ["O", 0.963, 0.5472, 0.5578], ["O", 0.7669, 0.6988, 0.5079]]}, "definitions": "The barrier for holes is the channel's valence edge less the insulator's, and that for electrons is the insulator's conduction edge less the channel's. By our own rule, the glass's valence edge passes over one filled level for every 20 anions, which in oxides usually puts it 0.2 to 0.7 eV under the highest, and with nitrogen can put it further. Its conduction edge passes over up to as many empty levels that are spread over fewer than ten atoms.", "notes_on_the_results": {"caveats": ["The channel has next to no gap in this calculation, and any that the real one has would lower the barrier for electrons."]}, "run_times": ["r²SCAN and HSE06 on the channel's crystal in our DFT code (8 atoms): 55 s on 16 vCPUs (Intel Xeon).", "melt, quench and vibrations of the glass with PET-MAD, 6 runs (110 atoms): 1,648 to 2,528 s each on 4 vCPUs (AMD EPYC).", "r²SCAN relaxation of the glass in our DFT code, 6 runs (110 atoms): 123 to 495 s each on 16 vCPUs (AMD EPYC, Intel Xeon).", "levels of the glass in our DFT code, once with HSE06 and twice with dielectric-dependent PBE0, 6 runs (110 atoms): 381 to 506 s each on 16 vCPUs (AMD EPYC).", "melt and quench of the insulator on the channel with PET-MAD, 10 runs (244 atoms): 946 to 1,905 s each on 16 vCPUs (AMD EPYC, Intel Xeon).", "r²SCAN relaxation of the stack in our DFT code, 10 runs (244 atoms): 389 to 676 s each on 16 vCPUs (AMD EPYC, Intel Xeon)."]}